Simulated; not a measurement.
{"formula": "Cs2PbCd2S4", "space_group": "C2/m", "property": "Bader charges", "method": {"name": "r²SCAN+rVV10, with Bader's analysis of the density", "program": "our DFT code", "known_error": "In our tests on over 100 crystals, our DFT code's and VASP's mean charges of an element differed by 0.01 e in the median, and by about 0.3 e at most, in perchlorates, where our DFT code's match a calculation with all the electrons."}, "notes": ["A Bader charge is not an oxidation state: in a salt it's usually smaller, and in an alloy it also counts how the atoms share the space.", "Our own script averages the atoms' charges, and gives any maximum of the density on a bond between two like atoms of a non-metal or metalloid to those atoms.", "The values leave out spin–orbit coupling.", "The remaining notes are on the crystal's structure and ground state.", "The gap in r²SCAN+rVV10 is typically 20 to 30% too narrow, by our tests.", "With spin–orbit coupling a gap in r²SCAN+rVV10 is usually too narrow, so it needn't be nearer the real one than the gap without."], "values": {"mean_charges_e": {"Cs": 0.8, "Pb": 1.04, "Cd": 0.84, "S": -1.08}, "mean_basin_volumes_Å3": {"Cs": 37.3, "Pb": 24.4, "Cd": 19.3, "S": 31.9}}, "structure": {"cell": {"a": 16.189, "b": 4.277, "c": 8.107, "beta": 108.68}, "sites": [["Cs", "4i", 0.1276, 0, 0.5387], ["Pb", "2a", 0, 0, 0], ["Cd", "4i", 0.3315, 0, 0.0221], ["S", "4i", 0.2053, 0, 0.1678], ["S", "4i", 0.479, 0, 0.2389]], "relaxed_in": "r²SCAN+rVV10", "starting_structure": "a calculated one from the Alexandria database"}, "ground_state": {"method": "r²SCAN+rVV10", "program": "our DFT code", "energy_above_hull_meV_per_atom": 8, "magnetic_order": "none"}, "run_times": {"this_property": ["Our DFT code, r²SCAN+rVV10 single point with Bader charges (9 atoms, 160 k-points): 46 s on 4 vCPUs (Intel Xeon)."]}}